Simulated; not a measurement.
{"series": "CH3CH2C(C)O* → CH3CHC(C)O* + H*, on the clean faces of conductors", "what_changes": "the face", "about": "These values are gathered from the members' own records, and the series may have further members that aren't given here. A pair of members is compared in the methods that have both. The methods disagree on it if two put it in opposite orders, each by more than any stated margin, and it's otherwise too close to tell if one is within that margin. Signs are counted likewise. A percentage is null where the mean size is within the margin. Agreement between methods doesn't show that they're right.", "quantities": [{"quantity": "the reaction's energy, in eV", "methods_and_checks": ["Plane-wave PAW DFT. rev-vdW-DF2 made the structures and vibrations, from starts that learned potentials proposed, and r²SCAN+rVV10, optB88-vdW and RPBE are single points on those structures. optB88-vdW is close kin to rev-vdW-DF2, so their agreement shows little, and RPBE has no dispersion, so it binds large fragments too weakly. A star marks what is adsorbed. Each fragment is alone in its cell on a clean face, where a film that grows is crowded and rough. Energies are electronic, with no zero-point energy unless they say so. Against 9 binding energies of H, O and small molecules on Ru, Rh and Ir, derived from measurements, the mean absolute error was 0.33 eV (29% of the mean size) in rev-vdW-DF2, 0.49 (43%) in r²SCAN+rVV10, 0.33 (29%) in optB88-vdW and 0.29 (25%) in RPBE. In rev-vdW-DF2, all of them were too strong. RPBE's error is mostly that of NH₃ and two alkanes, which it binds too weakly or not at all. In rev-vdW-DF2, 7 differences between them of over 0.2 eV (0.61 on average) were 25% off, and 100% had the right sign. So rev-vdW-DF2 missed our pass mark (0.2 eV and 25%, with differences under 50% off and 85% right in sign). Trends between faces are barely tested. No measured case had a halogen, a precursor or a large ligand, or was on Mo or a compound."], "members": [{"member": "Mo(321)", "rev-vdW-DF2": -0.24, "r²SCAN+rVV10": -0.33, "optB88-vdW": -0.2, "RPBE": 0.04}, {"member": "Ru(10-15)", "rev-vdW-DF2": -0.37, "r²SCAN+rVV10": -0.4, "optB88-vdW": -0.32, "RPBE": -0.4}], "agreement": {"margin": 0.05, "all methods but RPBE": {"on_each_member's_sign": {"agree": 2, "disagree": 0}, "on_each_pair's_order": {"agree": 1, "disagree": 0}}, "all methods": {"on_each_member's_sign": {"agree": 1, "disagree": 0, "too_close_to_tell": 1}, "on_each_pair's_order": {"agree": 1, "disagree": 0}}, "r²SCAN+rVV10 against rev-vdW-DF2": {"on_each_member's_sign": {"agree": 2, "disagree": 0}, "on_each_pair's_order": {"agree": 1, "disagree": 0}, "mean_difference": -0.06, "mean_absolute_difference_as_percent_of_the_mean_size": 19.7, "mean_absolute_difference_in_changes_between_members_as_percent_of_their_mean_size": 46.2}, "optB88-vdW against rev-vdW-DF2": {"on_each_member's_sign": {"agree": 2, "disagree": 0}, "on_each_pair's_order": {"agree": 1, "disagree": 0}, "mean_difference": 0.045, "mean_absolute_difference_as_percent_of_the_mean_size": 14.8, "mean_absolute_difference_in_changes_between_members_as_percent_of_their_mean_size": 7.7}, "RPBE against rev-vdW-DF2": {"on_each_member's_sign": {"agree": 1, "disagree": 0, "too_close_to_tell": 1}, "on_each_pair's_order": {"agree": 1, "disagree": 0}, "mean_difference": 0.125, "mean_absolute_difference_as_percent_of_the_mean_size": 50.8, "mean_absolute_difference_in_changes_between_members_as_percent_of_their_mean_size": 238.5}}}, {"quantity": "the barrier, as the rise from the reactants to the highest of them, the top and the products, in eV", "methods_and_checks": ["Plane-wave PAW DFT. rev-vdW-DF2 made the structures and vibrations, from starts that learned potentials proposed, and r²SCAN+rVV10, optB88-vdW and RPBE are single points on those structures. optB88-vdW is close kin to rev-vdW-DF2, so their agreement shows little, and RPBE has no dispersion, so it binds large fragments too weakly. A star marks what is adsorbed. Each fragment is alone in its cell on a clean face, where a film that grows is crowded and rough. Energies are electronic, with no zero-point energy unless they say so. Against 15 barriers of small molecules on Ru, Rh, Ir and NiAl, derived from measurements (three are those of functionals that match molecular beams, one of them RPBE), the mean absolute error was 0.41 eV (46% of the mean size) in rev-vdW-DF2, 0.50 (55%) in r²SCAN+rVV10, 0.35 (39%) in optB88-vdW and 0.16 (18%) in RPBE. On average rev-vdW-DF2 put the 7 from the gas 0.56 eV (77%) too low, the 5 splittings on the surface 0.29 eV (31%) too low and the 3 recombinations 0.28 eV (22%) too high. In rev-vdW-DF2, 29 differences between them of over 0.2 eV (0.87 on average) were 58% off, and 86% had the right sign. So rev-vdW-DF2 missed our pass mark (0.2 eV and 25%, with differences under 50% off and 85% right in sign). RPBE met it. Trends between faces are barely tested. No measured case had a halogen, a precursor or a large ligand, or was on Mo or a silicide."], "members": [{"member": "Mo(321)", "rev-vdW-DF2": 0.54, "r²SCAN+rVV10": 0.53, "optB88-vdW": 0.59, "RPBE": 0.71}, {"member": "Ru(10-15)", "rev-vdW-DF2": 0.37, "r²SCAN+rVV10": 0.41, "optB88-vdW": 0.45, "RPBE": 0.42}], "agreement": {"margin": 0.05, "all methods but RPBE": {"on_each_member's_sign": {"agree": 2, "disagree": 0}, "on_each_pair's_order": {"agree": 1, "disagree": 0}}, "all methods": {"on_each_member's_sign": {"agree": 2, "disagree": 0}, "on_each_pair's_order": {"agree": 1, "disagree": 0}}, "r²SCAN+rVV10 against rev-vdW-DF2": {"on_each_member's_sign": {"agree": 2, "disagree": 0}, "on_each_pair's_order": {"agree": 1, "disagree": 0}, "mean_difference": 0.015, "mean_absolute_difference_as_percent_of_the_mean_size": 5.5, "mean_absolute_difference_in_changes_between_members_as_percent_of_their_mean_size": 29.4}, "optB88-vdW against rev-vdW-DF2": {"on_each_member's_sign": {"agree": 2, "disagree": 0}, "on_each_pair's_order": {"agree": 1, "disagree": 0}, "mean_difference": 0.065, "mean_absolute_difference_as_percent_of_the_mean_size": 14.3, "mean_absolute_difference_in_changes_between_members_as_percent_of_their_mean_size": 17.6}, "RPBE against rev-vdW-DF2": {"on_each_member's_sign": {"agree": 2, "disagree": 0}, "on_each_pair's_order": {"agree": 1, "disagree": 0}, "mean_difference": 0.11, "mean_absolute_difference_as_percent_of_the_mean_size": 24.2, "mean_absolute_difference_in_changes_between_members_as_percent_of_their_mean_size": 70.6}}}]}